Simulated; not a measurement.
{"formula": "Co13Rh3", "space_group": "P-6m2", "property": "magnetic ground state among collinear orders", "method": {"name": "r²SCAN", "program": "dft", "known_error": "On metals of V to Ni other than oxides and halides in our tests, it told rightly whether a magnet has a net moment or is an antiferromagnet in 82 of 96, made strong magnets' net moments 14% too large on average, and gave moments to 13 of 22 that have no magnetic order. Its competing phases and elements may have used any of our builds. Put on one zero, their energies agreed within 0.13 meV per atom in nine of ten, but about one magnetic run in fifty ended in another state."}, "notes": ["The moments are spins alone, and a site's is that within a sphere whose radius is about 0.4 of its atom's shortest bond.", "A label such as Co1 counts that element's sites, in the structure's order.", "Moments that are too large can reverse the polarisation's sign, as they do in iron.", "r²SCAN puts the magnetic metals Cr, Fe and Co too low in energy beside many of their compounds, so one that has been made can seem unstable, most of all where that element is among its competing phases.", "In our tests r²SCAN made most magnetic metals' net moments too large, a few by over half. A weak moment can be several times too large, and even a large one may not be real."], "caution": "Some of these results are doubtful; see the notes after them.", "values": {"magnetic_order": "ferromagnetic", "kind_of_order_is_decided_in_this_method": true, "net_moment_μB_per_formula_unit": 27.29, "magnetisation_T": 1.73, "site_moments_μB": {"Co1": 1.97, "Co2": 2.04, "Co3": 2.08, "Co4": 2.03, "Rh1": 0.91, "Rh2": 0.83}, "spin_polarisation_at_fermi_level_percent": -57, "list_of_orders": [{"order": "parallel spins", "energy_meV_per_magnetic_atom": 0}, {"order": "spins opposed in none of the Co1–Co4 pairs at 2.48 Å, none of the Co2–Co4 pairs at 2.49 Å, all of the Co3–Co4 pairs at 2.54 Å and all of the Co3–Rh1 pairs at 2.54 Å (0.3 μB on Rh)", "energy_meV_per_magnetic_atom": 152}, {"order": "spins opposed in half of the Co1–Co4 pairs at 2.48 Å, half of the Co2–Co4 pairs at 2.49 Å, half of the Co3–Co4 pairs at 2.54 Å and none of the Co3–Rh1 pairs at 2.54 Å (0.4 μB on Rh)", "energy_meV_per_magnetic_atom": 180}]}, "structure": {"cell": {"a": 5.081, "c": 8.223}, "sites": [["Co", "1a", 0, 0, 0], ["Co", "3j", 0.4961, 0.5039, 0], ["Co", "3k", 0.8405, 0.1595, 0.5], ["Co", "6n", 0.165, 0.835, 0.2452], ["Rh", "1d", "1/3", "2/3", 0.5], ["Rh", "2i", "2/3", "1/3", 0.2528]], "relaxed_in": "r²SCAN", "starting_structure": "a calculated one from the Alexandria database"}, "ground_state": {"method": "r²SCAN", "program": "dft", "energy_above_hull_meV_per_atom": 26}, "notes_on_the_results": {"notes": ["By their coarse meshes of k-points, the list's energies can be several meV off.", "The polarisation is averaged over about 0.1 eV, and is negative since it favours the minority spin.", "This is the lowest state found from 24 collinear starts. The list's distances and energies, per Co, are from rougher runs with fewer k-points, on the structure relaxed from parallel spins. With the two compared states relaxed and with the full k-points, the best other state (spins opposed in none of the Co1–Co4 pairs at 2.48 Å, none of Co2–Co4 at 2.49 Å and all of Co3–Co4 at 2.54 Å) lies 140 meV per Co higher. The list leaves out further states, from +181 up.", "The ground state leaves out spin–orbit coupling, which is strong on Rh, and can change or remove the moments, and with them the order and any gap."]}}